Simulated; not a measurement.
{"formula": "Cs2NbNiS4", "space_group": "Fddd", "property": "band gap", "method": {"name": "HSE06, without phonons or spin–orbit coupling", "program": "dft", "known_error": "In our tests on 44 magnetic insulators of 3d metals, HSE06 missed the measured gap, mostly an edge of absorption, by 0.7 eV on average, and was usually too wide."}, "notes": ["Whether the gap is direct is judged in the zone of the magnetic cell, which is twice as large as the crystal's primitive cell and folds its bands.", "HSE06 can open a false gap in a magnetic chalcogenide, pnictide or intermetallic compound of V, Cr, Fe, Co or Ni that is really a metal, or make a real gap far too wide: in one of our tests three times the measured one.", "Excitations within a partly filled d shell can absorb light far below this gap.", "The remaining notes are on the crystal's structure and ground state.", "r²SCAN's large moments can open a gap in a chalcogenide or pnictide of Fe, Co or Ni that is really a metal, as FeSe is, though a real gap may also be over twice as wide.", "r²SCAN+rVV10 can choose the wrong magnetic order, or give one to a crystal that really has none."], "structure": {"origin_choice": 2, "cell": {"a": 5.582, "b": 13.78, "c": 24.763}, "sites": [["Cs", "16g", 0.125, 0.125, 0.4484], ["Ni", "8a", 0.125, 0.125, 0.125], ["Nb", "8b", 0.125, 0.125, 0.625], ["S", "32h", 0.1223, 0.2838, 0.3225]], "relaxed_in": "r²SCAN+rVV10", "starting_structure": "a calculated one from the Alexandria database"}, "values": {"band_gap_eV": 2.56, "gap_type": "indirect, but nearly direct", "least_direct_gap_eV": 2.58, "sizes_of_the_largest_moments_within_atomic_spheres_μB": {"Ni": 0.92}}, "ground_state": {"method": "r²SCAN+rVV10", "program": "dft", "energy_above_hull_meV_per_atom": 14, "band_gap_eV": 0.64, "magnetic_order": "antiferromagnetic"}, "run_times": {"this_property": ["HSE06 single point with band energies (32 atoms, 6 k-points, bands at 8 k-points, spin-polarised): 93 s on 32 vCPUs (AMD EPYC)."]}}